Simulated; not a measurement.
{"material": "amorphous Hf₆₇Ti₂₅Ta₈ oxide", "nominal_atomic_percent": {"Hf": 22.04, "O": 67.11, "Ta": 2.63, "Ti": 8.22}, "how_its_cells_were_made": "The learned potential PET-MAD-S 1.6 cooled 6 melts of about 99 atoms (starting temperature 3900 to 4400 K) at 86 to 96 K/ps, with its pressure corrected to DFT's, to 45% of their starting temperature, and then to 300 K in a few ps. VASP, in r²SCAN+rVV10 without spin, then relaxed each glass's atoms and volume at 0 K. Springs kept the hot anions from pairing. So fast a quench leaves more disorder than a real glass has, and the composition may really crystallise or unmix.", "cell": "Number 5 of 6. One cell's values scatter about the glass's.", "atoms_in_the_cell": {"Hf": 22, "O": 65, "Ta": 2, "Ti": 8}, "structure": {"method": "A learned potential's quench, last relaxed in r²SCAN+rVV10 by our DFT code.", "cubic_cell_side_angstrom": 10.625, "positions_angstrom": {"Hf": [[1.25, 6.16, 10.01], [2.2, 9.37, 0.17], [5.49, 9.49, 8.48], [6.27, 1.76, 3.5], [2.48, 7.05, 7.29], [4.15, 1.54, 0.09], [8.0, 7.55, 1.11], [1.09, 10.39, 4.12], [5.71, 5.08, 3.69], [1.88, 3.14, 7.9], [8.96, 0.75, 5.67], [0.62, 7.72, 2.61], [6.84, 4.14, 0.62], [9.23, 0.58, 1.74], [9.12, 9.74, 9.49], [7.47, 3.66, 6.21], [3.58, 2.72, 5.03], [4.91, 6.77, 0.06], [7.53, 1.89, 9.01], [8.49, 5.94, 8.75], [5.33, 9.37, 2.11], [2.89, 4.89, 1.92]], "O": [[1.41, 3.73, 2.99], [4.79, 5.76, 1.96], [9.1, 4.83, 6.87], [4.98, 0.09, 7.07], [7.66, 4.72, 4.43], [7.62, 10.07, 5.12], [1.63, 3.44, 5.75], [3.77, 8.44, 1.2], [3.46, 3.0, 9.3], [4.02, 8.17, 6.57], [8.76, 3.87, 1.63], [6.08, 3.39, 2.41], [7.85, 2.17, 4.73], [8.9, 1.04, 10.31], [3.4, 2.96, 1.45], [9.94, 5.47, 10.03], [6.78, 5.51, 7.48], [9.48, 10.26, 7.54], [6.22, 3.02, 7.8], [9.55, 6.69, 2.22], [0.91, 7.77, 0.58], [3.07, 5.94, 0.21], [0.24, 2.93, 9.12], [3.75, 3.08, 6.93], [5.25, 4.79, 9.95], [5.84, 6.66, 5.01], [5.16, 9.1, 4.13], [6.57, 8.41, 6.78], [5.28, 7.48, 8.83], [9.87, 0.55, 3.65], [8.48, 7.87, 9.66], [4.15, 10.28, 9.79], [8.23, 3.71, 9.71], [2.31, 0.8, 0.59], [4.92, 0.64, 1.83], [7.15, 10.44, 8.96], [0.34, 8.57, 4.34], [7.21, 8.44, 2.87], [6.1, 2.29, 10.43], [1.87, 6.28, 3.07], [2.42, 7.78, 9.18], [1.24, 6.22, 5.84], [0.33, 0.7, 5.87], [7.18, 6.05, 10.5], [1.35, 8.69, 6.98], [2.25, 1.43, 3.55], [4.73, 1.08, 4.61], [1.38, 9.64, 2.19], [0.56, 9.91, 9.44], [2.6, 10.31, 5.48], [0.02, 2.07, 1.32], [1.72, 5.24, 8.27], [6.2, 8.39, 0.57], [2.0, 1.12, 7.93], [1.15, 4.44, 0.61], [5.61, 3.46, 5.04], [8.63, 7.28, 5.11], [9.19, 9.34, 1.02], [10.19, 5.11, 4.35], [3.6, 4.51, 4.0], [9.86, 7.06, 7.69], [8.45, 2.09, 7.17], [7.4, 0.66, 2.33], [7.21, 5.84, 2.31], [4.13, 5.62, 7.34]], "Ta": [[7.1, 8.29, 4.8], [0.85, 10.35, 7.51]], "Ti": [[1.78, 2.11, 1.96], [8.8, 5.09, 3.0], [10.21, 3.57, 0.01], [1.35, 4.81, 4.49], [5.56, 6.8, 6.95], [4.3, 9.94, 5.6], [9.94, 6.32, 6.08], [4.75, 4.03, 8.31]]}}, "density": {"method": "The volume that VASP's r²SCAN+rVV10 gave after the learned potential's quench.", "known_error": "It was 4% from the measured density (root mean square) in 45 oxide glasses and dense films.", "g_per_cm3": 7.91}, "thermal_conductivity": {"method": "Calculated by the harmonic theory of Allen and Feldman, in r²SCAN+rVV10 without spin, by our plane-wave PAW DFT code. That relaxed the cell's atoms again at its volume, to 0.003 eV/Å, and found its force constants by perturbation theory, at 500 eV and Γ. They were interpolated to 4×4×4 wavevectors, with the long-ranged forces of the Born charges. A mode's diffusivity sums its couplings to the others by the heat flux, and we gave that sum's delta function a Gaussian's standard deviation of 1.2 meV, which is four spacings of the lower half of the modes. The modes have Bose–Einstein statistics, and the structure is frozen at every temperature. Anharmonicity, the long free paths of sound waves, any electrons' heat and a film's interfaces are left out.", "known_error": "It usually reads low, and it failed its check on films. For about 55 bulk oxide glasses at room temperature, it gave a median 0.8 of the measured value, and 0.65 to 1.1 for eight in ten. About a quarter of those were measured as diffusivities, which we multiplied by our own heat capacities. For 19 oxide and nitride films the median was 0.8 too, but that range was 0.5 to 1.6, and it predicted the changes between one laboratory's films no better than assuming none. In–Zn and In–Ga–Zn oxides read 0.45 to 0.75, and no oxide of Hf or Zr could be checked. Other temperatures are nearly unchecked, and the cold values can be much lower still, as Si₃N₄'s was at 100 K.", "cautions": ["Some of these results are doubtful; see the notes after them."], "at_300_k_w_per_m_k": 0.848, "along_x_y_and_z_at_300_k_w_per_m_k": [0.836, 0.819, 0.889], "by_temperature_w_per_m_k": {"100 K": 0.399, "150 K": 0.558, "200 K": 0.684, "250 K": 0.779, "300 K": 0.848, "400 K": 0.938, "500 K": 0.988, "600 K": 1.02}, "notes_on_the_results": {"cautions": ["In this cell, some interpolated modes away from Γ are imaginary, and are left out."]}}, "dielectric_response": {"method": "Perturbation theory in r²SCAN+rVV10 by our DFT code, on a shifted 2×2×2 mesh, with the ions' part from the harmonic modes at Γ. One soft mode can dominate that part in a cell.", "known_error": "These weren't themselves checked against measurements. In 356 oxide cells both constants were a median 2% above those of a method in VASP, whose static constant erred by about 25% against measured oxides. That one was 1.6 to 1.8 times too high for five of nine films with much La or Zr, and only 0.4 to 0.6 of the four highest measured constants, those of Nb₂O₅, SrTa₂O₆, LaLuO₃ and a bismuth borate.", "electronic_dielectric_constant": 4.56, "static_dielectric_constant": 21.9, "mean_born_charges_e": {"Hf": 5.13, "O": -2.53, "Ta": 5.91, "Ti": 4.98}}, "run_times": ["r²SCAN+rVV10 relaxation, perturbation theory with a field and Allen–Feldman sums in our DFT code (97 atoms): 886 s on 16 vCPUs (AMD EPYC)."]}